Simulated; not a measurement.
{"formula": "MgHf5N6", "space_group": "C2/m", "property": "surface energy and work function", "of": {"face": "(0 0 1)", "termination": "half a plane of MgHf2, with 3 N at 1.29 Å beneath it as cut"}, "method": {"name": "r²SCAN on a slab", "program": "dft", "known_error": "In our r²SCAN tests, work functions were 0.2 eV too low on average and up to 0.7 (37 faces of 16 crystals), and five elements' mean surface energies within 21% of measurement; compounds' are untested."}, "notes": ["The surface stress is rough: in our test on one face of a metal, it went from 0.8 to 1.9 N/m with the mesh and the thickness.", "The cut leaves half of one plane on each side, and a face that ends in a whole plane can have very different values.", "The slab is bare and stoichiometric. A learned potential (PET-OMat) chose its cut and starting positions, from which r²SCAN relaxed it. A reconstruction may have been missed, and no other thickness was tried.", "The values leave out spin–orbit coupling."], "values": {"surface_energy_J_per_m2": 2.51, "work_function_eV": 3.51, "tensile_surface_stress_averaged_over_directions_N_per_m": -0.9, "outer_atoms_move_out_from_slab_middle_A": {"Mg": 0.01, "Hf": -0.22}}, "structure": {"cell": {"a": 5.507, "b": 9.549, "c": 5.511, "beta": 109.57}, "sites": [["Mg", "2a", 0, 0, 0], ["Hf", "2d", 0, 0.5, 0.5], ["Hf", "4g", 0, 0.3342, 0], ["Hf", "4h", 0, 0.1628, 0.5], ["N", "4i", 0.2468, 0, 0.7559], ["N", "8j", 0.2481, 0.1651, 0.2501]], "relaxed_in": "r²SCAN", "starting_structure": "a calculated one from the Alexandria database", "slab": {"atoms": 48, "thickness_A": 10.4, "surface_cell": {"a": 5.51, "b": 9.55, "gamma": 90.0}}}, "ground_state": {"method": "r²SCAN", "program": "dft", "energy_above_hull_meV_per_atom": 22, "magnetic_order": "none"}, "notes_on_the_results": {"notes": ["The cut breaks 30.4 Hf–Hf (3.18 to 3.20 Å), 22.8 Hf–N (2.24 to 2.26 Å) and 11.4 Mg–N (2.21 to 2.23 Å) bonds per nm², for the two new faces together."]}, "run_times": {"this_property": ["The learned potential PET-OMat, first guess at the structure, which DFT may not use (12 atoms): 11 s on 4 vCPUs (AMD EPYC).", "The learned potential PET-OMat, screening and relaxations of candidate slabs, 3 runs (at most 112 atoms): from 28 s (1 face) to 4.1 min (17 faces) on 16 vCPUs, summing to 6.3 min.", "r²SCAN relaxation in a fixed cell, 3 runs (cell with vacuum): from 76 s (60 atoms, 24 k-points, 7 steps) to 88 s (48 atoms, 28 k-points, 7 steps) on 16 vCPUs (AMD EPYC), summing to 4.1 min.", "r²SCAN single point, 4 runs: from 70 s (24 atoms, 780 k-points) to 4.2 min (12 atoms, 1,566 k-points) on 16 vCPUs, summing to 9.2 min.", "r²SCAN single point, 2 runs: 3.9 min (12 atoms, 1,392 k-points) and 10 min (60 atoms, 54 k-points, cell with vacuum) on 4 vCPUs (Intel Xeon Platinum 8259CL).", "Together these used 6.2 vCPU-hours.", "These runs were for 3 cuts of its faces together."]}}